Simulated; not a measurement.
{"formula": "YRh4ZnIn2", "space_group": "P4/mmm", "property": "optical response and colour of a metal", "method": {"name": "r²SCAN", "program": "dft", "known_error": "In our tests on 21 metals, its reflectance near 633 nm missed the measured one by 4 percentage points in the median, but by 19 to 28 in copper, TiN and AuAl₂, and in an earlier test by 38 in VN."}, "notes": ["The spectrum is that of independent particles, without local fields or spin–orbit coupling. The free electrons' damping isn't calculated, but taken as 0.1 eV. The transitions between bands are smeared by 0.1 eV, and their lifetimes, which would smooth peaks and dips, are left out.", "A reflectance is a flat surface's at normal incidence, and the colour is that of its mirror reflection in daylight. They and ε are means over polarisations. The film is free-standing and has that mean ε, and the sunlight is AM1.5G. The sphere is far smaller than the wavelength, and a value for a range is a mean over photon energy.", "The lowest plasmon is taken as the first energy at which ε₁ rises through zero with an ε₂ under 2, or under 5 if that zero is sharp. The strongest peak of energy loss can lie far higher. Over 8 eV ε₁ often grazes zero, so the plasmon can be many eV wide, and another zero could have counted. Its energy hasn't been tested against measurement."], "values": {"unscreened_plasma_energy_of_free_electrons_eV": 3.52, "least_unscreened_plasma_energy_over_polarisations_eV": 3.4, "polarisation_of_plasmon_and_onset": "none, as they are those of the mean ε", "lowest_plasmon_eV": 12.68, "interband_onset_eV": null, "reflectance_percent": {"450 nm": 51, "550 nm": 48, "633 nm": 56, "650 nm": 56}, "permittivity_at_633_nm": {"ε1": 0.61, "ε2": 22}, "interband_ε2": {"0.5 eV": 25, "0.75 eV": 26, "1 eV": 25, "1.25 eV": 25, "1.5 eV": 25, "2 eV": 21, "3 eV": 14, "5 eV": 7.7}, "colour_CIELAB": {"L*": 76, "a*": 6, "b*": -1, "C*": 6}, "sunlight_absorbed_by_an_opaque_piece_percent": 47, "daylight_through_a_10_nm_film_percent": 25, "width_of_hyperbolic_range_eV": 0.0, "absorption_of_a_small_sphere_in_water_um2_per_um3": {"400 to 700 nm": 14, "700 to 1350 nm": 4.6}, "mean_interband_ε2_from_800_to_2500_nm": 25}, "structure": {"cell": {"a": 4.506, "c": 6.458}, "sites": [["Y", "1a", 0, 0, 0], ["Rh", "4i", 0, 0.5, 0.2682], ["Zn", "1d", 0.5, 0.5, 0.5], ["In", "1b", 0, 0, 0.5], ["In", "1c", 0.5, 0.5, 0]], "relaxed_in": "r²SCAN", "starting_structure": "a calculated one from the Open Quantum Materials Database"}, "ground_state": {"method": "r²SCAN", "program": "dft", "energy_above_hull_meV_per_atom": 0, "magnetic_order": "none"}, "notes_on_the_results": {"notes": ["The free electrons' plasma energy is 3.52 eV (3.6 across c and 3.4 along c). The mean ε₁ first rises through zero at 0.63 eV, but with an ε₂ of 30 that is too damped to count as a plasmon. The lowest zero that is sharp, or has little loss, is the plasmon at 12.68 eV.", "The mean ε₂ of the transitions between bands is already over 1 at 0.3 eV, the lowest energy that is looked at, so no onset is given. A clear window, in which it stays under 1 just above the plasmon, is looked for only where the plasmon lies under 5 eV.", "At 633 nm, by axis, ε is −2.9 + 21i across c and 7.6 + 24i along c. Depending on the polarisation, it reflects 57% across c and 53% along c, a contrast of 5 points by the unrounded values.", "The absorption of a small sphere of it in water has no strong, clear peak between 0.5 and 5 eV, but rises to 57 μm² per μm³ by 5 eV. The sphere's plasmon needs ε₁ near −3.5 and a small ε₂.", "From 3.12 eV to 3.91 eV, ε₁ is negative for one polarisation and positive for another, and that is the widest of several such stretches. But to count as hyperbolic it has to be larger in size than ε₂ in both, and no such range is 0.05 eV wide. Within that stretch it comes nearest at 3.40 eV, where ε is 1.0 + 11i across c and −2.0 + 11i along c."]}, "run_times": {"this_property": ["r²SCAN single point with independent-particle optics (8 atoms, 490 k-points, 65 empty bands): 30 min on 4 vCPUs (AMD EPYC)."]}}